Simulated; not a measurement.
{"formula": "GaV4Se8", "space_group": "F-43m", "property": "each d shell's own U and V, and the gap and moments with them", "method": {"name": "linear response for U and V, starting from the crystal as relaxed in r²SCAN", "program": "dft", "settings": {"element": "V"}, "run_in": "PBEsol+U+V", "in_general": "U, the repulsion within a d shell, and V, that with the ligands' p shells, come from their occupations' response to shifted levels, self-consistently in PBEsol, on the ground state's structure and magnetic order. A U belongs to its functional and orbitals, here the 2+ ions'. Gaps missed measured ones by 0.7 eV on average. A 3d oxide's valence top can be falsely O p, as in LiCoO₂. The DFT code calculates the states, their responses and each U and V. Our own scripts take means, gaps and orbitals' shares from its outputs, and the middle of any V that it gives only as a range.", "caveats": ["The ground state's runs didn't search the filling of the open d or f shell, so a state of lower energy, perhaps with a gap, may have been missed."]}, "caution": "Some of these results are doubtful; see the notes after them.", "values": {"mean_U_by_linear_response_in_eV": null, "mean_V_to_the_ligands_by_linear_response_in_eV": null, "band_gap_by_PBEsol+U+V_in_eV": null, "largest_moment_of_an_atom_by_PBEsol+U+V_in_μB": null, "d_share_of_the_valence-band_top_by_PBEsol+U+V_in_%": null}, "structure": {"cell": {"a": 10.202}, "sites": [["Ga", "4a", 0, 0, 0], ["V", "16e", 0.396, 0.396, 0.396], ["Se", "16e", 0.1365, 0.1365, 0.1365], ["Se", "16e", 0.6307, 0.6307, 0.6307]], "relaxed_in": "r²SCAN", "starting_structure": "a measured one from the Crystallography Open Database"}, "notes_on_the_results": {"notes": ["Linear response in the DFT code, in PBEsol, gives this crystal no U. With a first guess of U, 6 eV on V, the lowest state that was found in this cell has moments, and a gap of under 0.3 eV or none. In our tests the response of a magnetic metal seldom gave a sound U."], "on_the_method": {"caveats": ["In our tests the response of a magnetic metal seldom gave a sound U."]}}, "run_times": {"this_calculation": ["PBEsol+U+V ground-state search (13 atoms, 16 k-points, spin-polarised): 43 s on 32 vCPUs (AMD EPYC)."]}}